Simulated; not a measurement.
{"title": "The residual resistivity of Al (fcc) with B between the sites, 12.0 for each 100 of all its sites", "composition, at.%": {"Al": 89.3, "B": 10.7}, "the perfect crystal": "Al (fcc), Fm-3m (225)", "series": ["The residual resistivity of Al (fcc) with B between the sites", "The residual resistivity of Al (fcc) with defects, about 12 for each 100 of all the crystal's sites", "The residual resistivity of conductors with B between the sites, about 12 for each 100 of all the crystal's sites"], "method": "The Kubo–Greenwood formula, summed by our own script on the levels and velocities of plane-wave PAW DFT in VASP 6.6.1, in r²SCAN, PBEsol and LDA, all on structures that PBEsol relaxed at 520 eV on 2×2×2 k-points. Each method has one self-consistent run on each cell, on 8 other inequivalent k-points, at 400 eV, with a Gaussian smearing of 0.1 eV and the PBE PAW datasets B and Al. The runs have no spin, and no moments were tried. A periodic cell conducts perfectly by itself, so each one's conductivity, as a mean over directions, was summed with an added scattering rate η of 0.1 to 0.5 eV (a Lorentzian's half width), and fitted to 1/(ρ + aη) + cη. The result is the cells' mean ρ, and the extrapolation is our own. The atoms are at rest, so it leaves out phonons, as well as grain boundaries, surfaces, spin–orbit coupling and localisation beyond the cell.", "structures found by": "Three supercells of different shapes each had 208 Al sites. In each, 25 B atoms were put at random, but at least 2.45 Å apart, on images of one place. That place is the lowest that the learned potential PET-MAD found for a lone one, by relaxing it from 3 holes and points between neighbours. Each cell was shaken and relaxed on PET-MAD, and PBEsol then relaxed its atoms and its cell. The disorder is frozen in, and wasn't annealed. We didn't calculate whether the crystal would hold so much, or would hold it in this form, so a real film may instead have other defects, clusters or a second phase.", "our tests": "We compared about 680 of our results with about 3 defects for each 100 sites, in PBEsol, with the dilute limit by another method and program, which they needn't match exactly. In hosts with ample carriers, about 530 defects with no spin gave a median of 0.99 times that limit, with four fifths between 0.78 and 1.22 times, and all between 0.3 and 2.5. Another 70 weak scatterers, whose limit is under 5 µΩ·cm, gave 0.8 to 2.3 times, and 34 that were run with spin 0.2 to 1.9. In semimetals and other hosts with few carriers, 46 gave 0.1 to 3.3 times. That leaves out the cases that we call unresolved and ten whose guests lay in another place, and no larger amount was compared. The functionals share these errors, so their spread is no bound on them.", "lab check": "This method narrowly passed its lab check on crystals. r²SCAN (or PBEsol, for three with moments) was off by a factor of 1.32 on average, where our limit for passing is 1.35, against the measured residual resistivities of 21 crystals with 2 to 26% of vacancies or solutes. It gave 0.6 to 1.3 times the measured value, but 3.5 times for one nitride whose perfect crystal is unstable. It put in the right order all ten pairs that differ only in amount, and whose measured values differ by over 20%. None had interstitials or exchanged atoms, and none was of NiAl, TiN, Ru, Mo, Rh or Ir.", "results": {"r²SCAN": {"the residual resistivity, in µΩ·cm": 29.5, "the same from each cell alone, µΩ·cm": [28.6, 31.9, 28.1], "the same from η of 0.2 to 0.6 eV, µΩ·cm": 30.1, "the same for the perfect crystal, which should give zero, µΩ·cm": 0.0, "states at the Fermi level, per eV and atom": 0.36, "the perfect crystal's states there": 0.41}, "PBEsol": {"the residual resistivity, in µΩ·cm": 26.9, "the same from each cell alone, µΩ·cm": [25.5, 29.2, 25.9], "the same from η of 0.2 to 0.6 eV, µΩ·cm": 27.5, "the same for the perfect crystal, which should give zero, µΩ·cm": 0.1, "states at the Fermi level, per eV and atom": 0.39, "the perfect crystal's states there": 0.43}, "LDA": {"the residual resistivity, in µΩ·cm": 26.6, "the same from each cell alone, µΩ·cm": [25.0, 29.0, 25.8], "the same from η of 0.2 to 0.6 eV, µΩ·cm": 27.2, "the same for the perfect crystal, which should give zero, µΩ·cm": 0.1, "states at the Fermi level, per eV and atom": 0.39, "the perfect crystal's states there": 0.42}}, "the methods' range, as % of their mean": 10, "the resistivity over the number of defects for each 100 of all the sites, µΩ·cm": {"r²SCAN": 2.5, "PBEsol": 2.2, "LDA": 2.2}, "each element's rough share of the states at the Fermi level within the atoms' spheres, in r²SCAN, %": {"Al": 81, "B": 19}, "the relaxed cells, in PBEsol": {"density, g/cm³": 2.7, "the perfect crystal's density, g/cm³": 2.76, "swelling over the perfect crystal with as many sites, % by volume (unsure by 0.5 points or more)": 7.4, "a guest's mean number of host atoms within 1.25 times its distance from the second nearest": {"Al": 6.0}, "the largest principal strain of any cell against the perfect crystal, at equal volumes, % (unsure by up to 2 points)": 1.2, "rms move of the atoms from their sites, Å": 0.17, "shortest and typical distance from an atom of the first element to the nearest of the second, Å": {"B–B": [3.08, 3.21], "B–Al": [2.04, 2.1], "Al–Al": [2.61, 2.75]}}, "the first cell": {"vectors, Å": [[4.188, -10.203, 10.245], [4.127, -8.185, -12.292], [14.548, 6.124, 0.044]], "atoms, Å": [["B", 16.43, -10.12, 0.06], ["B", 3.97, -4.17, -6.13], ["B", 16.69, -6.03, 8.39], ["B", 14.39, -6.06, 6.3], ["B", 16.56, -10.05, -4.16], ["B", 8.22, -8.16, -6.01], ["B", 8.47, -4.25, -1.72], ["B", 6.4, -4.06, -4.15], ["B", 10.44, -14.28, 1.67], ["B", 14.58, -2.28, -10.36], ["B", 14.55, -3.85, 3.99], ["B", 18.55, -5.84, 2.05], ["B", 10.3, -0.01, 0.2], ["B", 4.36, -10.02, 8.29], ["B", 12.75, -0.08, -2.02], ["B", 12.28, -2.36, -8.04], ["B", 10.2, -0.11, -4.01], ["B", 10.65, -8.3, -3.95], ["B", 8.41, -10.36, -8.34], ["B", 6.49, -10.13, 6.01], ["B", 18.62, -4.17, -8.22], ["B", 4.12, -8.17, -2.05], ["B", 14.42, -8.13, 3.88], ["B", 20.5, -8.27, 1.94], ["B", 8.85, -15.9, -1.66], ["Al", 18.76, -4.1, -10.36], ["Al", 18.71, -6.32, -8.17], ["Al", 18.73, -8.11, -6.08], ["Al", 16.6, -12.24, -4.05], ["Al", 18.75, -10.18, -4.04], ["Al", 20.73, -8.16, -4.03], ["Al", 16.55, -14.33, -2.04], ["Al", 18.68, -12.22, -2.21], ["Al", 20.89, -10.08, -1.91], ["Al", 12.36, -6.14, -10.22], ["Al", 14.54, -4.4, -10.18], ["Al", 16.7, -2.1, -10.33], ["Al", 10.54, -10.23, -8.13], ["Al", 12.43, -8.14, -8.12], ["Al", 14.57, -6.17, -8.1], ["Al", 16.48, -4.15, -8.1], ["Al", 10.47, -12.32, -6.16], ["Al", 12.53, -10.26, -6.16], ["Al", 14.51, -8.16, -6.19], ["Al", 16.59, -6.17, -6.13], ["Al", 18.7, -4.12, -6.04], ["Al", 10.46, -14.2, -4.12], ["Al", 12.52, -12.28, -4.1], ["Al", 14.43, -10.28, -4.07], ["Al", 16.6, -7.94, -4.05], ["Al", 18.69, -6.09, -4.09], ["Al", 10.83, -16.49, -2.14], ["Al", 12.5, -14.28, -2.08], ["Al", 14.51, -12.33, -2.05], ["Al", 16.59, -10.16, -2.05], ["Al", 18.68, -8.08, -2.04], ["Al", 16.58, -12.32, 0.03], ["Al", 18.63, -10.27, -0.04], ["Al", 20.64, -8.07, -0.15], ["Al", 6.32, -8.21, -10.27], ["Al", 8.39, -6.27, -10.23], ["Al", 10.28, -4.16, -10.29], ["Al", 6.24, -10.29, -8.3], ["Al", 8.29, -8.19, -8.19], ["Al", 10.37, -6.21, -8.16], ["Al", 12.44, -4.43, -8.13], ["Al", 14.48, -2.16, -8.17], ["Al", 16.43, -0.2, -8.17], ["Al", 6.24, -12.29, -6.08], ["Al", 8.31, -10.3, -6.17], ["Al", 10.4, -8.17, -6.11], ["Al", 12.48, -6.16, -6.07], ["Al", 14.55, -4.15, -6.04], ["Al", 16.52, -2.06, -6.11], ["Al", 8.3, -12.17, -4.16], ["Al", 10.45, -10.42, -4.13], ["Al", 12.74, -8.18, -4.09], ["Al", 14.53, -6.1, -4.04], ["Al", 16.59, -4.13, -4.13], ["Al", 8.12, -13.94, -2.11], ["Al", 10.38, -12.24, -2.04], ["Al", 12.49, -10.27, -2.01], ["Al", 14.43, -8.11, -1.99], ["Al", 16.55, -6.08, -2.03], ["Al", 18.62, -4.17, -2.06], ["Al", 8.18, -16.47, 0.28], ["Al", 10.21, -14.51, -0.43], ["Al", 12.43, -12.33, -0.04], ["Al", 14.31, -10.26, 0.02], ["Al", 16.57, -7.99, -0.07], ["Al", 18.62, -6.02, -0.09], ["Al", 14.35, -12.31, 2.09], ["Al", 16.59, -10.37, 2.2], ["Al", 18.38, -8.06, 2.05], ["Al", 4.17, -8.16, -8.15], ["Al", 6.25, -6.23, -8.27], ["Al", 8.39, -4.2, -8.18], ["Al", 6.1, -8.12, -6.13], ["Al", 8.29, -6.04, -6.08], ["Al", 10.37, -4.22, -6.09], ["Al", 12.46, -2.17, -5.93], ["Al", 14.43, -0.07, -6.03], ["Al", 6.23, -10.22, -4.14], ["Al", 8.43, -8.2, -3.91], ["Al", 10.52, -6.12, -4.0], ["Al", 12.49, -4.15, -4.05], ["Al", 14.6, -2.11, -4.1], ["Al", 16.53, 0.02, -4.11], ["Al", 6.14, -12.12, -2.1], ["Al", 8.27, -10.26, -2.03], ["Al", 10.38, -8.17, -1.83], ["Al", 12.48, -6.08, -1.93], ["Al", 14.56, -4.11, -2.02], ["Al", 16.51, -2.11, -2.03], ["Al", 8.26, -12.18, -0.01], ["Al", 10.38, -10.25, -0.03], ["Al", 12.43, -8.19, 0.0], ["Al", 14.5, -6.08, -0.02], ["Al", 16.54, -4.04, 0.04], ["Al", 8.19, -14.28, 1.95], ["Al", 10.38, -12.17, 2.03], ["Al", 12.39, -10.29, 2.01], ["Al", 14.47, -8.13, 1.8], ["Al", 16.43, -6.06, 2.06], ["Al", 18.65, -3.76, 2.19], ["Al", 14.44, -10.29, 4.05], ["Al", 16.6, -8.2, 4.14], ["Al", 18.5, -6.06, 4.22], ["Al", 4.05, -6.28, -6.18], ["Al", 6.14, -4.16, -6.31], ["Al", 8.25, -2.17, -6.14], ["Al", 4.09, -8.16, -4.21], ["Al", 6.2, -6.18, -4.05], ["Al", 8.5, -4.18, -3.9], ["Al", 10.37, -2.22, -4.14], ["Al", 12.41, 0.0, -4.15], ["Al", 14.54, 2.08, -4.12], ["Al", 6.29, -8.2, -2.05], ["Al", 8.27, -6.33, -1.94], ["Al", 10.58, -4.04, -1.97], ["Al", 12.61, -2.2, -2.01], ["Al", 14.85, 0.07, -2.01], ["Al", 6.3, -10.19, 0.02], ["Al", 8.28, -8.19, 0.06], ["Al", 10.41, -6.13, 0.07], ["Al", 12.47, -4.07, 0.05], ["Al", 14.59, -2.03, 0.06], ["Al", 16.65, 0.02, 0.07], ["Al", 6.16, -12.21, 1.99], ["Al", 8.34, -10.22, 2.04], ["Al", 10.39, -8.21, 2.01], ["Al", 12.41, -6.13, 1.99], ["Al", 14.51, -4.04, 1.89], ["Al", 16.65, -1.92, 2.08], ["Al", 8.29, -12.23, 4.03], ["Al", 10.42, -10.29, 4.05], ["Al", 12.28, -8.2, 4.0], ["Al", 14.5, -6.0, 4.13], ["Al", 16.71, -3.89, 4.27], ["Al", 14.44, -8.18, 6.07], ["Al", 16.58, -6.12, 6.24], ["Al", 18.84, -3.98, 6.16], ["Al", 20.58, -8.2, 4.09], ["Al", 4.21, -4.08, -4.02], ["Al", 6.26, -1.97, -4.04], ["Al", 8.09, -0.04, -4.09], ["Al", 4.11, -6.02, -2.06], ["Al", 6.3, -4.14, -1.94], ["Al", 8.32, -2.07, -1.93], ["Al", 10.55, 0.03, -1.93], ["Al", 12.6, 2.05, -2.02], ["Al", 14.67, 4.12, -1.98], ["Al", 4.17, -8.14, 0.11], ["Al", 6.23, -6.16, 0.11], ["Al", 8.38, -4.05, 0.35], ["Al", 10.45, -2.13, 0.12], ["Al", 12.52, 0.02, 0.15], ["Al", 14.69, 2.05, 0.08], ["Al", 6.29, -8.14, 2.09], ["Al", 8.36, -6.16, 2.09], ["Al", 10.45, -4.08, 2.13], ["Al", 12.48, -2.02, 2.09], ["Al", 14.57, -0.02, 2.03], ["Al", 6.31, -10.19, 3.91], ["Al", 8.43, -8.17, 4.05], ["Al", 10.44, -6.12, 4.09], ["Al", 12.38, -4.02, 4.1], ["Al", 14.59, -1.74, 4.15], ["Al", 16.71, 0.03, 4.18], ["Al", 6.22, -12.3, 6.06], ["Al", 8.59, -10.22, 6.11], ["Al", 10.45, -8.16, 6.11], ["Al", 12.29, -6.09, 6.17], ["Al", 14.59, -3.92, 6.19], ["Al", 16.71, -1.93, 6.25], ["Al", 12.36, -8.18, 8.24], ["Al", 14.52, -6.25, 8.39], ["Al", 16.75, -3.88, 8.35], ["Al", 2.11, -4.0, -2.11], ["Al", 4.24, -2.1, -1.98], ["Al", 6.21, -0.02, -2.02], ["Al", 4.18, -4.15, -0.02], ["Al", 6.27, -2.08, 0.06], ["Al", 8.16, -0.05, 0.0], ["Al", 10.28, 2.09, 0.06], ["Al", 12.52, 3.87, 0.23], ["Al", 4.2, -6.12, 2.06], ["Al", 6.26, -4.13, 2.03], ["Al", 8.3, -2.02, 2.17], ["Al", 10.38, 0.04, 2.31], ["Al", 12.54, 1.97, 2.16], ["Al", 4.21, -8.02, 4.18], ["Al", 6.35, -6.14, 4.09], ["Al", 8.35, -4.09, 4.1], ["Al", 10.37, -2.04, 4.12], ["Al", 12.47, 0.01, 4.13], ["Al", 6.35, -7.98, 6.15], ["Al", 8.42, -6.13, 6.13], ["Al", 10.38, -4.09, 6.13], ["Al", 12.42, -2.01, 6.03], ["Al", 6.5, -10.23, 8.18], ["Al", 8.51, -8.09, 8.15], ["Al", 10.46, -6.09, 8.22], ["Al", 2.16, -2.08, 0.0], ["Al", 4.29, -0.1, 0.01], ["Al", 6.23, 2.03, 0.02], ["Al", 2.11, -4.19, 2.0], ["Al", 4.18, -2.11, 1.84], ["Al", 6.31, -0.01, 2.07], ["Al", 4.25, -4.29, 4.12], ["Al", 4.22, -6.08, 6.23], ["Al", 8.45, -16.08, -3.9], ["Al", 8.49, -18.17, -1.88]]}, "run_times": ["relaxations with the learned potential PET-MAD, and not DFT, 5 runs (59 to 233 atoms): 37 to 62 s each on 4 vCPUs (AMD EPYC, Intel Xeon).", "PBEsol relaxation, in VASP, 4 runs (208 to 233 atoms): 620 to 3,294 s each on 32 vCPUs (AMD EPYC, Intel Xeon).", "r²SCAN single point with optical matrix elements, in VASP, 6 runs (208 to 233 atoms): 812 to 2,044 s each on 32 vCPUs (AMD EPYC, Intel Xeon).", "PBEsol single point with optical matrix elements, in VASP, 6 runs (208 to 233 atoms): 321 to 1,078 s each on 32 vCPUs (AMD EPYC, Intel Xeon).", "LDA single point with optical matrix elements, in VASP, 6 runs (208 to 233 atoms): 353 to 1,055 s each on 32 vCPUs (AMD EPYC, Intel Xeon)."]}